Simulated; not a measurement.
{"formula": "Rb2SbB3O8", "space_group": "P2_1/c", "property": "point defect", "of": {"defect": "Ba on Rb's site", "site": ["Rb", "4e", 0.2103, 0.0995, 0.416]}, "method": {"name": "r²SCAN supercell at one k-point, searched from several starting structures in PBEsol, corrected for its size, and set against HSE06's band edges", "program": "VASP 6.6.1, with our DFT code for the band edges and the permittivity, and pydefect 0.10.1 for the correction"}, "notes": ["This Ba has its usual valence at a charge of +1, so at −1 the last electrons may be trapped on the host's atoms beside it. Only the nearest neighbours are listed, so longer bonds may be left out. HSE06 often makes so wide a gap too narrow, by a few tenths of an eV or, in the widest, by over 2 eV, so levels may lie further from one edge or both than is given, and one just inside the true gap may be missed. The edges' error also passes into the formation energies of charged states, and of those with a shallow or localised carrier.", "The remaining notes are on the crystal's structure and ground state.", "The gap in r²SCAN is typically 20 to 30% too narrow, by our tests."], "caution": "Some of these results are doubtful; see the notes after them.", "values": {"host_band_gap_eV": 5.67, "stable_charges": [1, -1], "transition_levels": [{"charges": "+1/-1", "above_valence_band_eV": 4.03, "below_conduction_band_eV": 1.65}], "formation_energy_with_fermi_level_at_valence_band_top_eV": {"+1": -2.58, "0": 1.98, "-1": 5.47}, "formation_energy_with_fermi_level_in_mid_gap_eV": 0.26, "growth_for_these_energies": {"favours_the_defect": "most", "chemical_potentials_from_elements_at_0_K_eV": {"Ba": -4.81, "Rb": -1.81}, "in_equilibrium_with": ["solid Rb₂B₄O₇ from the Materials Project", "solid BaSb₂O₆ from the Materials Project", "solid RbSb₃O₅ (structure by analogy)", "solid RbSbO₂ from the Materials Project"]}}, "structure": {"cell": {"a": 5.97, "b": 11.368, "c": 11.376, "beta": 103.67}, "sites": [["Rb", "4e", 0.2103, 0.0995, 0.416], ["Rb", "4e", 0.2504, 0.0977, 0.0175], ["Sb", "4e", 0.3695, 0.6902, 0.7193], ["B", "4e", 0.0989, 0.1666, 0.7073], ["B", "4e", 0.2423, 0.7405, 0.4468], ["B", "4e", 0.3332, 0.5237, 0.2046], ["O", "4e", 0.0155, 0.736, 0.9015], ["O", "4e", 0.0479, 0.6526, 0.7068], ["O", "4e", 0.1507, 0.0499, 0.6631], ["O", "4e", 0.2907, 0.641, 0.1806], ["O", "4e", 0.3094, 0.2276, 0.7701], ["O", "4e", 0.3078, 0.6614, 0.5416], ["O", "4e", 0.4159, 0.7153, 0.8979], ["O", "4e", 0.4506, 0.5175, 0.7403]], "relaxed_in": "r²SCAN", "starting_structure": "a measured one from the Crystallography Open Database"}, "ground_state": {"method": "r²SCAN", "program": "our DFT code", "energy_above_hull_meV_per_atom": 0, "magnetic_order": "none"}, "notes_on_the_results": {"notes": ["Charges from +1 to −1 were calculated, in a supercell of 112 atoms whose images lie 11.5 Å apart. There, at one mean-value k-point, away from Γ, VASP relaxed 13 defect structures with PBEsol, and then, with r²SCAN, the best at each charge that the defect held. A relaxation stops, often at its first step in the second functional, once it is predicted to gain under 4 meV more in the first or 8 meV in the second, and that gain is counted. One that runs out of steps may have up to 50 meV left. The size correction (after Kumagai and Oba) uses a static permittivity of 6.2 to 7.1 by axis. Of two sites it is on the one that is lowest at a charge of +1, by 0.14 eV in PBEsol. Its other charges were started only there, and on another site its levels may differ.", "Aligned by the mean electrostatic potential, HSE06's valence-band top lies 0.85 eV below r²SCAN's, and its conduction-band bottom 0.36 eV above r²SCAN's, whose gap is 4.46 eV with the supercell's settings. These values leave out spin–orbit coupling, which hardly changes the ground state's gap. Unless it is said below, a deep level stays put while those edges move, so its depth changes by that edge's shift.", "The level (+1/−1) takes more than one electron at once (negative U), and there the charge 0 lies 0.53 eV higher.", "At a charge of +1, it has 8 O at 2.64 to 3.04 Å and 1 B at 3.24 Å, where Rb had 7 O at 2.72 to 3.14 Å and 1 B at 3.32 Å. At a charge of −1, it has 9 O at 2.58 to 3.25 Å and 1 B at 3.23 Å, where Rb had 7 O at 2.72 to 3.14 Å and 1 B at 3.32 Å, and lies 0.3 Å off the site, and one O atom has moved 1.5 Å towards the defect's site.", "At a charge of −1 at least one starting structure didn't settle, or rearranged the whole cell, and is left out.", "O₂ is taken as no richer than at 1000 K and 1 bar, and all else is at 0 K. With the Fermi level less than 2.58 eV above the valence-band top, or less than 0.20 eV below the conduction-band bottom, its energy is below zero, so it would form until it had pushed the Fermi level back."], "on_the_method": {"known_error": "Twenty donors' levels were 0.15 eV from measured ones on average, but the seven deeper than 0.1 eV were 0.4 off and the worst 1.4; formation energies were 0.5 eV off for Schottky and Frenkel pairs, nearly all in halides, and a like calculation of neutral oxygen vacancies was 0.8 eV off."}}, "run_times": {"this_property": ["Our DFT code, r²SCAN single point (56 atoms, 16 k-points): 12 s on 16 vCPUs (Intel Xeon).", "Our DFT code, HSE06 single point with band energies (56 atoms, 8 k-points, bands at 1 k-point): 4.4 min on 32 vCPUs (Intel Xeon).", "Our DFT code, r²SCAN single point with band energies (56 atoms, 36 k-points, bands at 4 k-points): 16 s on 16 vCPUs (Intel Xeon).", "Our DFT code, r²SCAN DFPT Γ-point phonons, permittivity and Born charges with their ground state (56 atoms, 16 k-points, further k-points of its own for the field's response): 2.1 min on 16 vCPUs (AMD EPYC).", "pydefect, finite-size charge corrections, 12 runs: 2 to 4 s each on 4 vCPUs, summing to 30 s.", "Its runs, timed or not, include those on the perfect crystal, and any on an element, but not those behind its hull of competing phases."]}}